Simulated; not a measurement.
{"formula": "TiCoCuSn", "space_group": "F-43m", "property": "band gap", "method": {"name": "HSE06, without phonons or spin–orbit coupling", "program": "dft", "known_error": "In our tests HSE06 closed several narrow gaps, of up to 0.3 eV, and an optical one of 0.75 eV. A zero can also be false where the real crystal has a lower symmetry."}, "notes": ["The remaining notes are on the crystal's structure and ground state.", "r²SCAN puts the magnetic metals Cr, Fe and Co too low in energy beside many of their compounds, so one that has been made can seem unstable, most of all where that element is among its competing phases.", "r²SCAN can choose the wrong magnetic order, or give one to a crystal that really has none."], "caution": "The crystal's structure or ground state is in some doubt; see the notes after the results.", "structure": {"cell": {"a": 6.112}, "sites": [["Ti", "4a", 0, 0, 0], ["Co", "4c", 0.25, 0.25, 0.25], ["Cu", "4d", 0.75, 0.75, 0.75], ["Sn", "4b", 0.5, 0.5, 0.5]], "relaxed_in": "r²SCAN", "starting_structure": "a calculated one from the Open Quantum Materials Database"}, "values": {"band_gap_eV": 0.0}, "ground_state": {"method": "r²SCAN", "program": "dft", "energy_above_hull_meV_per_atom": 85, "band_gap_eV": 0.12, "band_gap_with_spin_orbit_eV": 0.13, "magnetic_order": "antiferromagnetic"}, "notes_on_the_results": {"notes": ["The valence and conduction bands overlap, by at least 0.57 eV.", "The remaining notes are on the crystal's structure and ground state.", "In its magnetic order, a distortion strains the crystal by up to 0.3% and shifts atoms by up to 0.01 Å, which is averaged out in the structure that is given.", "Calculated moments can open a gap as narrow as this crystal's in one that is really a metal, as r²SCAN's do in TaSe₂, though a real gap may also be wider."]}, "run_times": {"this_property": ["HSE06 single point with band energies (8 atoms, 64 k-points, bands at 5 k-points, spin-polarised): 38 s on 16 vCPUs (AMD EPYC).", "HSE06 single point (8 atoms, 64 k-points, spin-polarised): 21 s on 16 vCPUs (AMD EPYC).", "Together these used 16 vCPU-minutes."]}}